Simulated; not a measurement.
{"formula": "Y4Mo2Al3C3", "space_group": "C2/c", "property": "electric field gradients and quadrupole couplings", "method": {"name": "r²SCAN", "program": "dft", "known_error": "In our tests on 74 crystals, 83 quadrupole couplings of various elements lay typically 10% from the measured ones, and within 25% four times in five, though small ones can be far off."}, "notes": ["The gradients are for atoms at rest. Vzz is the tensor's principal value of largest size. A coupling is the size of eQVzz/h, for the isotope's tabulated quadrupole moment Q (Stone, IAEA, INDC(NDS)-0833, 2021). A site's number counts its element's sites in the structure's order."], "caution": "Some of these results are doubtful; see the notes after them.", "values": {"sites": {"Y1": {"Vzz_1e21_V_per_m2": -2.79, "asymmetry": 0.93}, "Y2": {"Vzz_1e21_V_per_m2": 2.14, "asymmetry": 0.93}, "Mo": {"Vzz_1e21_V_per_m2": 7.17, "asymmetry": 0.84, "isotope": "95Mo", "quadrupole_coupling_size_MHz": 3.81, "highest_NQR_line_MHz": 1.03}, "Al1": {"Vzz_1e21_V_per_m2": 4.0, "asymmetry": 0.76, "Vzz_axis": "along a", "isotope": "27Al", "quadrupole_coupling_size_MHz": 14.2, "highest_NQR_line_MHz": 3.91}, "Al2": {"Vzz_1e21_V_per_m2": 3.68, "asymmetry": 0.78, "Vzz_axis": "at 59° to its shortest bond (to Al)", "isotope": "27Al", "quadrupole_coupling_size_MHz": 13.0, "highest_NQR_line_MHz": 3.57}, "C1": {"Vzz_1e21_V_per_m2": -0.84, "asymmetry": 0.46}, "C2": {"Vzz_1e21_V_per_m2": -0.85, "asymmetry": 0.9}}}, "structure": {"cell": {"a": 10.215, "b": 5.987, "c": 14.397, "beta": 104.58}, "sites": [["Y", "8f", 0.1184, 0.0716, 0.101], ["Y", "8f", 0.2087, 0.0907, 0.3988], ["Mo", "8f", 0.063, 0.4123, 0.929], ["Al", "4e", 0, 0.8289, 0.25], ["Al", "8f", 0.1244, 0.4577, 0.2462], ["C", "4c", 0.25, 0.25, 0], ["C", "8f", 0.0741, 0.2769, 0.4999]], "relaxed_in": "r²SCAN", "starting_structure": "a calculated one from the Open Quantum Materials Database"}, "ground_state": {"method": "r²SCAN", "program": "dft", "energy_above_hull_meV_per_atom": 76, "magnetic_order": "none"}, "notes_on_the_results": {"notes": ["By Löwdin's projections, Al1's p orbital along the axis of Vzz holds 0.62 electrons, and the two across it 0.87 each on average; Al2's p orbital along the axis of Vzz holds 0.62 electrons, and the two across it 0.85 each on average. These counts move charge from anions to cations, so they compare only between sites with like neighbours, and to about 0.03 electron. In our tests such counts followed large changes of a gradient, but not always those of about 10%.", "At Y1, Y2, Mo, C1 and C2, a coarser mesh of k-points may change the gradient by up to a quarter, or by 0.04 × 10²¹ V/m² where it is small.", "Where the asymmetry is near 1, Vzz's sign and axis say little."]}, "run_times": {"this_property": ["r²SCAN single point with electric field gradients, 2 runs (24 atoms): 18 s (243 k-points) and 26 s (484 k-points) on 16 vCPUs.", "r²SCAN single point (24 atoms, 243 k-points): 37 s on 16 vCPUs (Intel Xeon).", "Together these used 22 vCPU-minutes."]}}